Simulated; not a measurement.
{"title": "Diffusion of Mo through hexagonal VN, by V vacancies", "series": ["Guests in hexagonal VN, on the V site", "Mo in conducting nitrides, on a metal's site"], "method": "Plane-wave PAW DFT in our DFT code, in a neutral periodic cell of the ideal crystal, of fixed size, at 0 K, with no zero-point energy or spin–orbit coupling. The learned potential PET-OMat-S 1.0 proposed starting structures, and gives none of the values. r²SCAN relaxed them with quicker settings: a 2×2×2 k-mesh, a smearing of 0.2 eV, coarser grids, larger cores for a host's late metals, and plane waves that fade out around 390 eV. r²SCAN's energies are single points at those structures, on a 6×6×6 mesh (interpolated from a coarser one) with that cutoff at 510 eV and a search for lower electronic and magnetic states, and are extrapolated from a smearing of 0.1 eV to none. PBEsol, RPBE and optB86b-vdW gave single points on the coarse mesh, with spin only where r²SCAN has moments and with those structures stretched to each one's own lattice, and take r²SCAN's correction for the mesh. As a second code, VASP repeated r²SCAN's single points on the coarse mesh, at 600 eV and with its own PAW datasets, and takes the same correction. It's left out where its run seems to have lost the guest's moment, or didn't converge. ", "search": "The potential found 9 forms and tried 28 paths between them. r²SCAN then made 7 relaxations, screened the saddles that could matter by single points, and made 5 climbing-image elastic bands, from bent starts. No saddle's vibrations were calculated. The search allows one vacancy, within 4.8 Å of the guest, and at most one host atom on a wrong site, so it leaves out clusters of vacancies. This is diffusion through the perfect lattice, while in a real film grain boundaries are often much faster.", "definitions": "The migration barrier is the highest saddle of the lowest path found on which the guest can travel without end, over the defect's lowest form. The pair has to travel as a whole, so the vacancy must also get round the guest, or leave it and come back. A binding energy is positive where the two attract. The activation energies are the highest saddle over the lone guest on its site, with and without the cost of making the vacancy, and hold at low temperature while few guests are paired. But where a vacancy costs less than the binding energy, most guests on these sites are paired in equilibrium, so the one with equilibrium vacancies counts from the pair, and equals the migration barrier. Clusters aren't allowed for. A guest that prefers another sort of site has to pay that difference too. A removed host atom goes to a reservoir at either of two limits. Each is where the host meets that pure element (body-centred cubic V; N₂ gas) or, if that comes first, where the other element's vacancies cost nothing. Each method has its own limits, which are named as in r²SCAN. These are outer bounds, which ignore antisites, the host's other compounds and any that the guest would form. A relaxation volume is by how much the defect would swell the crystal at a fixed shape (which the bulk modulus also assumes), and directions are on the conventional cell's three axes.", "known_errors": "Against measurements, the main method's activation energies with equilibrium vacancies, taken at a pure element's chemical potential or midway between the two and not at these records' narrower limits, were 51% off on average (2.25 eV, and at worst 101% too high, for Mo in MoSi₂) for 10 cases in TiC, ZrC, NbC, NiAl, MoSi₂, TiSi₂, CoSi₂ and TiN, and 9 were too high. That misses our mark for the values. The other functionals erred alike. The cell's size and the search's limits explain a part. The rest, which wasn't tested, is probably that real samples are off stoichiometry, and diffuse by clusters of defects or along boundaries. So diffusion in a real film may be many decades faster. The barrier wasn't checked apart from the other terms. In tests, a final mesh 1.6 times as dense moved 9 barriers by 0.01 eV on average (0.4% of their size, and 0.03 eV at most), and 21 vacancies' formation energies by 0.03 eV on average (1.4% of their size, and 0.13 eV at most). Cells of twice the size moved 14 barriers by 0.09 eV on average (3.0% of their size, and 0.39 eV at most), and 12 vacancies' formation energies by 0.07 eV on average (2.3% of their size, and 0.29 eV at most). VASP in our DFT code's place moved 7 barriers by 0.01 eV on average (0.3% of their size, and 0.02 eV at most), and 4 vacancies' formation energies by 0.01 eV on average (0.3% of their size, and 0.02 eV at most). The search can miss a lower path or form. Of 53 routes that a test searched again, twice as hard and with other potentials, 4 ended with a saddle or a resting form over 0.1 eV lower, and 2 with one that much higher, by up to 23% of the barrier. Binding energies are less sure in proportion. The denser mesh moved 7 of them by 0.03 eV on average (9% of their size, and 0.06 eV at most), and the larger cells moved 10 by 0.04 eV (10%, and 0.14 eV at most).", "host": {"name": "hexagonal VN", "structure": "WC type", "space_group": "P-6m2 (187)", "r²SCAN lattice constants, Å": [2.728, 2.728, 2.633], "r²SCAN bulk modulus, GPa": 359, "supercell": "128 sites, at least 10.53 Å from their images", "formation energy, eV per atom": {"r²SCAN": -1.35, "PBEsol": -1.38, "RPBE": -0.97, "optB86b-vdW": -1.37, "r²SCAN in VASP": -1.36}, "r²SCAN mean Bader charges, e": {"V": 1.49, "N": -1.49}, "r²SCAN chemical potentials, in eV from the pure elements'": {"V-rich": {"V": 0.0, "N": -2.71}, "N-rich": {"V": -2.71, "N": 0.0}}}, "values": {"migration barrier, eV": {"r²SCAN": 3.24, "PBEsol": 3.11, "RPBE": 2.81, "optB86b-vdW": 3.06}, "vacancy's formation energy, eV": {"against pure V": {"r²SCAN": 4.66, "PBEsol": 4.79, "RPBE": 4.03, "optB86b-vdW": 4.69, "r²SCAN in VASP": 4.65}, "V-rich": {"r²SCAN": 4.66, "PBEsol": 4.79, "RPBE": 4.03, "optB86b-vdW": 4.69, "r²SCAN in VASP": 4.65}, "N-rich": {"r²SCAN": 1.95, "PBEsol": 2.03, "RPBE": 2.08, "optB86b-vdW": 1.96, "r²SCAN in VASP": 1.92}}, "activation energy with equilibrium vacancies, eV": {"V-rich": {"r²SCAN": 7.43, "PBEsol": 7.43, "RPBE": 6.42, "optB86b-vdW": 7.3}, "N-rich": {"r²SCAN": 4.72, "PBEsol": 4.67, "RPBE": 4.48, "optB86b-vdW": 4.56}}, "binding energy of the lowest pair, eV": {"r²SCAN": 0.46, "PBEsol": 0.47, "RPBE": 0.42, "optB86b-vdW": 0.45}, "activation energy at a fixed concentration of vacancies, eV": {"r²SCAN": 2.78, "PBEsol": 2.64, "RPBE": 2.39, "optB86b-vdW": 2.61}, "r²SCAN binding energy of a pair 4.72 Å apart, partly with the quicker settings, eV": 0.0, "the path's highest hop that moves the guest": {"in which": "the guest moves 2.43 Å", "its top over the lowest pair, eV": {"r²SCAN": 3.24, "PBEsol": 3.11, "RPBE": 2.81, "optB86b-vdW": 3.06}}, "directions": "That barrier is for travel along [0 0 1] or any equivalent. A vacancy that goes further than 4.8 Å from the guest wasn't tried, and might open more directions at that barrier.", "migration barrier in all three dimensions (an upper bound), eV": {"r²SCAN": 3.75, "PBEsol": 3.88, "RPBE": 3.61, "optB86b-vdW": 3.76}, "agreement": "r²SCAN, PBEsol, RPBE and optB86b-vdW put the migration barrier from 2.81 to 3.24 eV, a spread of 13% of r²SCAN's value."}, "rates": {"about": "Each is log₁₀ of a rate in s⁻¹, as ν exp(−E/kT) with that functional's energy. ν is 5.2 THz, the frequency in a sine-shaped well of the limiting hop's r²SCAN height, length and mass. That leaves out the entropy and the number of equivalent hops, which can add two or more decades, and an error of 0.1 eV is 0.75 decades at 400 °C.", "one pair's passages over the highest saddle": {"100 °C": {"r²SCAN": -31.1, "PBEsol": -29.2, "RPBE": -25.2, "optB86b-vdW": -28.6}, "400 °C": {"r²SCAN": -11.6, "PBEsol": -10.5, "RPBE": -8.3, "optB86b-vdW": -10.2}, "800 °C": {"r²SCAN": -2.5, "PBEsol": -1.9, "RPBE": -0.5, "optB86b-vdW": -1.6}}}, "the lowest form, in r²SCAN": {"form": "The guest is on a site of V, 0.1 Å from its centre. Empty site: V (2.5 Å from the guest).", "guest's nearest atoms' distances, Å": {"N": [2.06, 2.06, 2.06, 2.13, 2.13, 2.13]}, "guest's Bader charge, e": 1.56, "guest's Bader volume, Å³": 10.9, "guest's moment, μB": 0.0, "relaxation volume, Å³": 0.7, "atoms around the guest (x y z from it, Å)": "N 1.47 -0.85 1.18; N 0.00 1.69 1.18; N -1.47 -0.85 1.18; N -1.37 -0.79 -1.42; N 0.00 1.59 -1.42; N 1.37 -0.79 -1.42; V 2.75 -0.01 -0.10; V 1.36 2.39 -0.10; V 1.38 -2.37 -0.10; V -2.75 -0.01 -0.10; V -1.36 2.39 -0.10; V -1.38 -2.37 -0.10; V 0.00 0.00 -2.76; N 2.72 1.57 1.23; N 0.00 -3.14 1.23; N -2.72 1.57 1.23; N 2.73 1.58 -1.42; N 0.00 -3.15 -1.42; N -2.73 1.58 -1.42"}, "the highest saddle, in r²SCAN": {"on a hop in which": "the guest moves 2.43 Å", "guest's nearest atoms' distances, Å": {"N": [1.88, 1.88, 1.88]}, "guest's Bader charge, e": 1.44, "guest's Bader volume, Å³": 13.8, "guest's moment, μB": 0.2, "relaxation volume, Å³": 4.8, "atoms around the guest (x y z from it, Å)": "N 1.62 -0.94 0.12; N -1.62 -0.93 0.12; N 0.00 1.87 0.12; V 2.75 -0.01 -1.20; V 1.39 -2.37 -1.20; V 1.36 2.39 -1.20; V -1.39 -2.37 -1.20; V -1.36 2.39 -1.20; V -2.75 -0.01 -1.20; N 1.45 -0.83 -2.56; N 0.00 1.67 -2.56; N -1.45 -0.83 -2.56; V 2.73 -0.01 1.46; V 1.38 -2.36 1.46; V 1.35 2.37 1.46; V -1.38 -2.36 1.46; V -1.35 2.38 1.46; V -2.73 -0.02 1.46; N 2.73 1.58 0.13; N 0.00 -3.15 0.13; N -2.73 1.58 0.13; N 1.43 -0.82 2.84"}, "path": {"about": "Energies here are r²SCAN's with the quicker settings, over form A, which is the lowest with the final ones. These hops can be repeated without end, and each round advances the guest by 2.63 Å along [0 0 1] on average.", "forms": {"A": {"energy, eV": 0.0, "form": "The guest is on a site of V, 0.1 Å from its centre. Empty site: V (2.5 Å from the guest)."}, "B": {"energy, eV": 0.45, "form": "The guest is on a site of V, 0.01 Å from its centre. Empty site: V (3.8 Å from the guest)."}, "C": {"energy, eV": 0.5, "form": "The guest is on a site of V, 0.04 Å from its centre. Empty site: V (2.7 Å from the guest)."}}, "hops": [{"from": "A", "to": "B", "in which": "an atom of V moves 2.69 Å", "top, eV": 2.77}, {"from": "B", "to": "C", "in which": "an atom of V moves 2.41 Å", "top, eV": 2.91}, {"from": "C", "to": "B", "in which": "an atom of V moves 2.41 Å", "top, eV": 2.91}, {"from": "B", "to": "A", "in which": "an atom of V moves 2.69 Å", "top, eV": 2.77}, {"from": "A", "to": "A", "in which": "the guest moves 2.43 Å", "top, eV": 3.18}]}, "run_times": ["r²SCAN relaxation of the perfect supercell, in our DFT code (128 atoms): 50 s on 16 vCPUs (AMD EPYC).", "r²SCAN single points at the full cutoff, on the fine mesh with a search for lower electronic states, and on the coarse mesh, in our DFT code, 7 runs (127 to 128 atoms): 379 to 1,347 s each on 32 vCPUs (AMD EPYC, Intel Xeon).", "single points in PBEsol, RPBE, optB86b-vdW, in our DFT code, 4 runs (127 to 128 atoms): 97 to 3,492 s each on 8 vCPUs (AMD EPYC, Intel Xeon).", "relaxations of a reference crystal or molecule in each functional, in our DFT code, 8 runs (1 to 2 atoms): 6 to 26 s each on 8 vCPUs (AMD EPYC).", "a search for forms and paths with the learned potential PET-OMat-S 1.0, which only proposes structures (127 atoms): 307 s on 8 vCPUs (Intel Xeon).", "a stretch of the search for the lowest path, which is many r²SCAN relaxations and elastic bands, in our DFT code, 5 runs (127 atoms): 3 to 3,893 s each on 16 vCPUs (AMD EPYC, Intel Xeon).", "single points in HSE06, in our DFT code (127 atoms): 234 s on one H100.", "a search for single sites' forms with the learned potential PET-OMat-S 1.0, which only proposes structures, 2 runs (127 to 128 atoms): 48 to 734 s each on 4 vCPUs (AMD EPYC, Intel Xeon).", "r²SCAN relaxations of one site, in our DFT code, 2 runs (127 to 128 atoms): 66 to 114 s each on 8 vCPUs (AMD EPYC)."]}